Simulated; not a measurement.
{"series": "A free film of monoclinic (P2₁/c) Hf0.5Zr0.5O2 with (-111) faces, at its crystal's own lattice, with 2 × (H2O taken up) on each face of the cell", "what_changes": "the thickness", "about": "These values are gathered from the members' own records, and the series may have further members that aren't given here. A pair of members is compared in the methods that have both. The methods disagree on it if two put it in opposite orders, each by more than any stated margin, and it's otherwise too close to tell if one is within that margin. Signs are counted likewise. A percentage is null where the mean size is within the margin. Agreement between methods doesn't show that they're right.", "quantities": [{"quantity": "the mean surface energy of its two faces, against free H2O at 0 K, in J/m²", "methods_and_checks": ["Single points, in VASP unless another code is named, on r²SCAN+rVV10 structures that the learned potential PET-MAD searched, at 0 K with static nuclei. One-shot HSE06 is HSE06's energy and levels on r²SCAN+rVV10's orbitals, without self-consistency. r²SCAN+rVV10's adsorption energies of water, with no vibrations, against 10 heats measured on oxides' powders: 39% off on average (our mark is 25%), and 10 are too large in size; the changes between them are 59% off (mark 50%), and 26 of 33 go the right way. This missed our marks. r²SCAN+rVV10's adsorption energies of water and ammonia, with no vibrations, against 6 from thermal desorption off single faces of TiO2 and MgO: 24% off on average (our mark is 25%), and 5 are too large in size; the changes between them are 40% off (mark 50%), and 6 of 6 go the right way. This met our marks. r²SCAN+rVV10's surface energies with water, against 7 measured on powders: 62% off on average (our mark is 25%), and 0 are too large in size; the changes between them are 92% off (mark 50%), and 13 of 17 go the right way. This missed our marks. A search with twice the effort, from another seed, found a lower form, by over 0.02 J/m², in 3 of 34 films with an ending or moved ions that keep their phase. The largest gain was 0.09 J/m², or 8% of their mean surface energy. The records give the forms so found, but a film with no such start may have missed as much."], "members": [{"member": "5 layers", "r²SCAN+rVV10": 0.336, "r²SCAN": 0.211, "PBEsol": 0.169, "LDA": 0.115, "one-shot HSE06": 0.222}, {"member": "6 layers", "r²SCAN+rVV10": 0.336, "r²SCAN": 0.21, "PBEsol": 0.168, "LDA": 0.115, "one-shot HSE06": 0.221}], "agreement": {"margin": 0.02, "all methods": {"on_each_member's_sign": {"agree": 2, "disagree": 0}, "on_each_pair's_order": {"agree": 0, "disagree": 0, "too_close_to_tell": 1}}, "r²SCAN against r²SCAN+rVV10": {"on_each_member's_sign": {"agree": 2, "disagree": 0}, "on_each_pair's_order": {"agree": 0, "disagree": 0, "too_close_to_tell": 1}, "mean_difference": -0.126, "mean_absolute_difference_as_percent_of_the_mean_size": 37.4, "mean_absolute_difference_in_changes_between_members_as_percent_of_their_mean_size": null}, "PBEsol against r²SCAN+rVV10": {"on_each_member's_sign": {"agree": 2, "disagree": 0}, "on_each_pair's_order": {"agree": 0, "disagree": 0, "too_close_to_tell": 1}, "mean_difference": -0.168, "mean_absolute_difference_as_percent_of_the_mean_size": 49.9, "mean_absolute_difference_in_changes_between_members_as_percent_of_their_mean_size": null}, "LDA against r²SCAN+rVV10": {"on_each_member's_sign": {"agree": 2, "disagree": 0}, "on_each_pair's_order": {"agree": 0, "disagree": 0, "too_close_to_tell": 1}, "mean_difference": -0.221, "mean_absolute_difference_as_percent_of_the_mean_size": 65.8, "mean_absolute_difference_in_changes_between_members_as_percent_of_their_mean_size": null}, "one-shot HSE06 against r²SCAN+rVV10": {"on_each_member's_sign": {"agree": 2, "disagree": 0}, "on_each_pair's_order": {"agree": 0, "disagree": 0, "too_close_to_tell": 1}, "mean_difference": -0.115, "mean_absolute_difference_as_percent_of_the_mean_size": 34.1, "mean_absolute_difference_in_changes_between_members_as_percent_of_their_mean_size": null}}}, {"quantity": "the film's energy over the compound's usual crystal, against free H2O at 0 K, in meV per cation", "methods_and_checks": ["Single points, in VASP unless another code is named, on r²SCAN+rVV10 structures that the learned potential PET-MAD searched, at 0 K with static nuclei. One-shot HSE06 is HSE06's energy and levels on r²SCAN+rVV10's orbitals, without self-consistency. r²SCAN+rVV10's adsorption energies of water, with no vibrations, against 10 heats measured on oxides' powders: 39% off on average (our mark is 25%), and 10 are too large in size; the changes between them are 59% off (mark 50%), and 26 of 33 go the right way. This missed our marks. r²SCAN+rVV10's adsorption energies of water and ammonia, with no vibrations, against 6 from thermal desorption off single faces of TiO2 and MgO: 24% off on average (our mark is 25%), and 5 are too large in size; the changes between them are 40% off (mark 50%), and 6 of 6 go the right way. This met our marks. r²SCAN+rVV10's surface energies with water, against 7 measured on powders: 62% off on average (our mark is 25%), and 0 are too large in size; the changes between them are 92% off (mark 50%), and 13 of 17 go the right way. This missed our marks. A search with twice the effort, from another seed, found a lower form, by over 0.02 J/m², in 3 of 34 films with an ending or moved ions that keep their phase. The largest gain was 0.09 J/m², or 8% of their mean surface energy. The records give the forms so found, but a film with no such start may have missed as much."], "members": [{"member": "5 layers", "r²SCAN+rVV10": 92.3, "r²SCAN": 58.0, "PBEsol": 46.3, "LDA": 31.5, "one-shot HSE06": 60.8}, {"member": "6 layers", "r²SCAN+rVV10": 76.8, "r²SCAN": 48.0, "PBEsol": 38.3, "LDA": 26.3, "one-shot HSE06": 50.5}], "agreement": {"margin": 3.0, "all methods": {"on_each_member's_sign": {"agree": 2, "disagree": 0}, "on_each_pair's_order": {"agree": 1, "disagree": 0}}, "r²SCAN against r²SCAN+rVV10": {"on_each_member's_sign": {"agree": 2, "disagree": 0}, "on_each_pair's_order": {"agree": 1, "disagree": 0}, "mean_difference": -31.5, "mean_absolute_difference_as_percent_of_the_mean_size": 37.3, "mean_absolute_difference_in_changes_between_members_as_percent_of_their_mean_size": 35.5}, "PBEsol against r²SCAN+rVV10": {"on_each_member's_sign": {"agree": 2, "disagree": 0}, "on_each_pair's_order": {"agree": 1, "disagree": 0}, "mean_difference": -42.2, "mean_absolute_difference_as_percent_of_the_mean_size": 50.0, "mean_absolute_difference_in_changes_between_members_as_percent_of_their_mean_size": 48.4}, "LDA against r²SCAN+rVV10": {"on_each_member's_sign": {"agree": 2, "disagree": 0}, "on_each_pair's_order": {"agree": 1, "disagree": 0}, "mean_difference": -55.6, "mean_absolute_difference_as_percent_of_the_mean_size": 65.8, "mean_absolute_difference_in_changes_between_members_as_percent_of_their_mean_size": 66.5}, "one-shot HSE06 against r²SCAN+rVV10": {"on_each_member's_sign": {"agree": 2, "disagree": 0}, "on_each_pair's_order": {"agree": 1, "disagree": 0}, "mean_difference": -28.9, "mean_absolute_difference_as_percent_of_the_mean_size": 34.2, "mean_absolute_difference_in_changes_between_members_as_percent_of_their_mean_size": 33.5}}}, {"quantity": "the film's gap, in eV", "methods_and_checks": ["Single points, in VASP unless another code is named, on r²SCAN+rVV10 structures that the learned potential PET-MAD searched, at 0 K with static nuclei. One-shot HSE06 is HSE06's energy and levels on r²SCAN+rVV10's orbitals, without self-consistency. The crystals' ionisation energies in HSE06, one-shot or self-consistent, against 9 from photoemission on oxides and GaN: 7% off on average (our mark is 10%), and 3 are too large in size; the changes between them are 71% off (mark 50%), and 24 of 27 go the right way. This missed our marks. A search with twice the effort, from another seed, found a lower form, by over 0.02 J/m², in 3 of 34 films with an ending or moved ions that keep their phase. The largest gain was 0.09 J/m², or 8% of their mean surface energy. The records give the forms so found, but a film with no such start may have missed as much. With hydrogen on the faces, the levels depend on which of several nearly tied arrangements is lowest. In 33 of our first 94 watered films with several forms, those within 0.1 eV of each other differed by over 0.5 eV in the vacuum's step, and by up to 1.9 eV, or 30% of an ionisation energy. One-shot gaps are wider than self-consistent ones by 10% in TiO2, 32% in CeO2, and within 5% of them in our other compounds that had both."], "members": [{"member": "5 layers", "r²SCAN+rVV10": 4.34, "one-shot HSE06": 5.53}, {"member": "6 layers", "r²SCAN+rVV10": 4.31, "one-shot HSE06": 5.49}], "agreement": {"margin": 0.05, "one-shot HSE06 against r²SCAN+rVV10": {"on_each_member's_sign": {"agree": 2, "disagree": 0}, "on_each_pair's_order": {"agree": 0, "disagree": 0, "too_close_to_tell": 1}, "mean_difference": 1.19, "mean_absolute_difference_as_percent_of_the_mean_size": 27.4, "mean_absolute_difference_in_changes_between_members_as_percent_of_their_mean_size": null}}}, {"quantity": "the crystal's ionisation energy through the film's faces, as their mean, in eV", "methods_and_checks": ["Single points, in VASP unless another code is named, on r²SCAN+rVV10 structures that the learned potential PET-MAD searched, at 0 K with static nuclei. One-shot HSE06 is HSE06's energy and levels on r²SCAN+rVV10's orbitals, without self-consistency. The crystals' ionisation energies in HSE06, one-shot or self-consistent, against 9 from photoemission on oxides and GaN: 7% off on average (our mark is 10%), and 3 are too large in size; the changes between them are 71% off (mark 50%), and 24 of 27 go the right way. This missed our marks. A search with twice the effort, from another seed, found a lower form, by over 0.02 J/m², in 3 of 34 films with an ending or moved ions that keep their phase. The largest gain was 0.09 J/m², or 8% of their mean surface energy. The records give the forms so found, but a film with no such start may have missed as much. With hydrogen on the faces, the levels depend on which of several nearly tied arrangements is lowest. In 33 of our first 94 watered films with several forms, those within 0.1 eV of each other differed by over 0.5 eV in the vacuum's step, and by up to 1.9 eV, or 30% of an ionisation energy. One-shot gaps are wider than self-consistent ones by 10% in TiO2, 32% in CeO2, and within 5% of them in our other compounds that had both."], "members": [{"member": "5 layers", "r²SCAN+rVV10": 6.57, "one-shot HSE06": 7.3}, {"member": "6 layers", "r²SCAN+rVV10": 6.57, "one-shot HSE06": 7.31}], "agreement": {"margin": 0.05, "one-shot HSE06 against r²SCAN+rVV10": {"on_each_member's_sign": {"agree": 2, "disagree": 0}, "on_each_pair's_order": {"agree": 0, "disagree": 0, "too_close_to_tell": 1}, "mean_difference": 0.735, "mean_absolute_difference_as_percent_of_the_mean_size": 11.2, "mean_absolute_difference_in_changes_between_members_as_percent_of_their_mean_size": null}}}, {"quantity": "the energy of the change from the bare film, against free H2O at 0 K, in eV for each (H2O taken up)", "methods_and_checks": ["Single points, in VASP unless another code is named, on r²SCAN+rVV10 structures that the learned potential PET-MAD searched, at 0 K with static nuclei. One-shot HSE06 is HSE06's energy and levels on r²SCAN+rVV10's orbitals, without self-consistency. r²SCAN+rVV10's adsorption energies of water, with no vibrations, against 10 heats measured on oxides' powders: 39% off on average (our mark is 25%), and 10 are too large in size; the changes between them are 59% off (mark 50%), and 26 of 33 go the right way. This missed our marks. r²SCAN+rVV10's adsorption energies of water and ammonia, with no vibrations, against 6 from thermal desorption off single faces of TiO2 and MgO: 24% off on average (our mark is 25%), and 5 are too large in size; the changes between them are 40% off (mark 50%), and 6 of 6 go the right way. This met our marks. r²SCAN+rVV10's surface energies with water, against 7 measured on powders: 62% off on average (our mark is 25%), and 0 are too large in size; the changes between them are 92% off (mark 50%), and 13 of 17 go the right way. This missed our marks. A search with twice the effort, from another seed, found a lower form, by over 0.02 J/m², in 3 of 34 films with an ending or moved ions that keep their phase. The largest gain was 0.09 J/m², or 8% of their mean surface energy. The records give the forms so found, but a film with no such start may have missed as much."], "members": [{"member": "5 layers", "r²SCAN+rVV10": -1.499, "r²SCAN": -1.351, "PBEsol": -1.315, "LDA": -1.683, "one-shot HSE06": -1.181}, {"member": "6 layers", "r²SCAN+rVV10": -1.499, "r²SCAN": -1.353, "PBEsol": -1.315, "LDA": -1.681, "one-shot HSE06": -1.182}], "agreement": {"margin": 0.03, "all methods": {"on_each_member's_sign": {"agree": 2, "disagree": 0}, "on_each_pair's_order": {"agree": 0, "disagree": 0, "too_close_to_tell": 1}}, "r²SCAN against r²SCAN+rVV10": {"on_each_member's_sign": {"agree": 2, "disagree": 0}, "on_each_pair's_order": {"agree": 0, "disagree": 0, "too_close_to_tell": 1}, "mean_difference": 0.147, "mean_absolute_difference_as_percent_of_the_mean_size": 9.8, "mean_absolute_difference_in_changes_between_members_as_percent_of_their_mean_size": null}, "PBEsol against r²SCAN+rVV10": {"on_each_member's_sign": {"agree": 2, "disagree": 0}, "on_each_pair's_order": {"agree": 0, "disagree": 0, "too_close_to_tell": 1}, "mean_difference": 0.184, "mean_absolute_difference_as_percent_of_the_mean_size": 12.3, "mean_absolute_difference_in_changes_between_members_as_percent_of_their_mean_size": null}, "LDA against r²SCAN+rVV10": {"on_each_member's_sign": {"agree": 2, "disagree": 0}, "on_each_pair's_order": {"agree": 0, "disagree": 0, "too_close_to_tell": 1}, "mean_difference": -0.183, "mean_absolute_difference_as_percent_of_the_mean_size": 12.2, "mean_absolute_difference_in_changes_between_members_as_percent_of_their_mean_size": null}, "one-shot HSE06 against r²SCAN+rVV10": {"on_each_member's_sign": {"agree": 2, "disagree": 0}, "on_each_pair's_order": {"agree": 0, "disagree": 0, "too_close_to_tell": 1}, "mean_difference": 0.318, "mean_absolute_difference_as_percent_of_the_mean_size": 21.2, "mean_absolute_difference_in_changes_between_members_as_percent_of_their_mean_size": null}}}, {"quantity": "the mean surface stress, in N/m", "methods_and_checks": ["Single points, in VASP unless another code is named, on r²SCAN+rVV10 structures that the learned potential PET-MAD searched, at 0 K with static nuclei. One-shot HSE06 is HSE06's energy and levels on r²SCAN+rVV10's orbitals, without self-consistency. It hasn't been checked against measurements. A search with twice the effort, from another seed, found a lower form, by over 0.02 J/m², in 3 of 34 films with an ending or moved ions that keep their phase. The largest gain was 0.09 J/m², or 8% of their mean surface energy. The records give the forms so found, but a film with no such start may have missed as much."], "members": [{"member": "5 layers", "r²SCAN+rVV10": 1.97}, {"member": "6 layers", "r²SCAN+rVV10": 1.98}]}]}